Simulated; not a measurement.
{"property": "core-level binding energies and their shifts (XPS)", "surface": "Si(100)-(2×1), with one H on each dimer atom", "species": "F2 (fluorine), after a reaction on the surface. It is split into 2 × F (bonded to the surface's Si). Within the adsorbate 1 F–F bond opened. Within the slab 1 Si–Si and 1 Si–H bonds opened and 1 Si–H bond formed.", "structure_from": "r²SCAN+rVV10 in our DFT code relaxed it, after a search with a learned potential. That search was for the whole adsorbate and met this product on the way, so other products may lie lower, and the barrier to it wasn't calculated. In that functional it lies at -8.24 eV from the clean slab and the free adsorbate.", "series": ["Core levels of the products of the adsorption of the halogens on Si(100)-(2×1), with one H on each dimer atom, changing the halogen", "Core levels of the products of the adsorption of fluorinating gases on Si(100)-(2×1), with one H on each dimer atom, changing the gas", "Core levels of the products of the adsorption of F2 on H-ended (100) faces, changing the semiconductor", "Core levels of the products of the adsorption of F2 on H-ended Si, changing the face", "Core levels of the products of the adsorption of F2 on the metals, nitrides and oxides that meet in selective deposition, changing the surface", "Core levels of the products of the adsorption of F2 on Si(100), changing how the surface is ended"], "slab": "The slab was cut from the bulk crystal, with 7 atomic layers and an H-capped back. The lowest 2 layers and their H are held. Here its cell has 56 Si, 24 H and 2 F in all, on 1.18 nm², which makes 0.85 of the added species per nm². This is the flat monohydride, whereas a wafer that was last cleaned in HF is rougher and richer in H.", "definition": "A binding energy is the energy that takes one electron out of that atom's core shell, with the other electrons relaxed and the nuclei held, as in the main line of an X-ray photoelectron spectrum (XPS). It counts from the clean face's vacuum level, with the substrate's own lines held where they are on the clean face, as spectra are aligned in practice. A measured spectrum counts from the sample's Fermi level, and so lies several eV lower, so it's the distances between the lines here, the substrate's included, that compare with one. A shift is this line less the other, so that a positive one is a higher binding energy. Its initial-state part is the change in the depth of the shell's Kohn–Sham level without a hole, and its final-state part is the rest, which is negative where the hole is better screened. Satellites, multiplets and vibrations are left out.", "method": "Plane-wave PAW DFT in VASP 6.6.1, in r²SCAN, HSE06 and PBEsol, all on that one structure, with a cutoff of 450 eV, real-space projectors, Gaussian smearing of 0.05 eV, a shifted 2×2 mesh, and the Coulomb kernel cut off across the vacuum. The PAW files are Si_GW, H and F. Each energy is the difference of two self-consistent total energies, with and without the hole (ΔSCF). The hole is spherical and has no spin, and the rest of the core is frozen. The runs have no spin. The electron leaves the slab. Our own classical correction turns the thin slab, with a hole in every cell, into a thick solid with one hole. It treats the hole as a charge in a layered dielectric (after Komsa and Pasquarello, Phys. Rev. Lett. 110, 095505, 2013), whose permittivity is the slab's own answer to a field in r²SCAN. With a hole the bands' fillings are held, with few or no empty bands, so VASP's warnings of too few bands and of their order are expected. The energy is minimised until a step gains under 3 meV, or for at most 16 steps (twice, if those still gain over 30), in PBEsol from the ground state's orbitals, and then in each other functional from the last one's. That aims at the state which grows out of the ground state, though where the hole pulls an empty level down, electrons can drift into it. HSE06 took one point of that mesh, plus r²SCAN's change from there to the whole mesh. Charges are Bader's, from critic2, and count the hole's own. They're only a rough guide to a shift, since a hole makes its atom's basin swell, and the border between two atoms of one element moves easily. So a species' gain of Bader electrons overstates what the hole draws from the slab, most of all where its atom is bonded to the surface. A bond here is a distance within about 0.4 Å of the sum of two covalent radii.", "scale": "The calculation gives only differences, so each functional is made to match one measured line of each element, which no shift depends on: F 1s at 694.31 eV in HF gas (as given by Beach, 1985); Si 2p3/2 at 107.1 eV in SiH4 gas (our estimate from the 107.3 eV that Ozaki et al., 2016 give for Si 2p, which we take for the doublet's centre).", "known_errors": "Our lab check was on bare and ended faces of Si, Ge, diamond and SiC, small organic molecules on Si and Ge, and bare III–V faces. r²SCAN missed 31 measured shifts between two lines of one element in one sample by 0.12 eV on average, or 25% of their mean size (HSE06 by 0.12 eV and PBEsol by 0.14 eV), and by 0.6 at most, and had the right sign in 24 of the 25 of 0.2 eV or more. It missed 6 distances between lines of unlike elements by 0.17 eV on average, or 0.06% (HSE06 by 0.16 eV and PBEsol by 0.24 eV), and by 0.3 at most. In a change of those from one species or surface to another it missed by 0.23 eV, or 25% of the changes' mean size. That met our own marks. On the molecules by which we chose the PAW files, r²SCAN's shifts differed on average from those of all-electron PySCF, whose whole core relaxes, by 0.03 eV for F (3%; 8 molecules; 0.01 eV in the final-state part alone) and 0.18 eV for Si (7%; 6 molecules; 0.11 eV in the final-state part alone). In tests on a few insulators and semiconductors, a line moved by 0.03 eV on average and 0.16 at most with the holes twice as far apart, at the same coverage (21 holes, in PBEsol); by 0.03 eV on average and 0.10 at most with a thicker slab (9 holes, in PBEsol); by 0.01 eV on average and 0.08 at most with a finer k-mesh (15 holes, in PBEsol); by 0.03 eV on average and 0.13 at most with a cutoff of 600 eV and exact projectors (9 holes, in r²SCAN). No shift of a surface species from a free molecule was checked against measurements, and such a one also has the error of the face's vacuum level. The lines are for this coverage, and include the field of the species in the other cells. In three PBEsol tests outside metals, a quarter of the coverage moved a line by 0.14 to 0.37 eV, or 14 to 27% of the species' change to the vacuum level. A line also depends on its structure: bonds 0.02 Å shorter moved one molecule's Hf 4f by 0.22 eV.", "substrate": {"about": "Its own lines are of a hole on one atom near the clean slab's middle, which is only 4 Å under its outermost atoms, moved by their initial-state shifts to the mean of that element's atoms there.", "binding_energy_eV": {"Si 2p3/2": {"r²SCAN": 103.85, "HSE06": 103.91, "PBEsol": 103.99}}, "standard_deviation_of_those_atoms'_levels_in_r²SCAN_eV": {"Si": 0.17}, "electronic_permittivity_in_the_slab's_middle_in_r²SCAN": 11.6, "change_of_the_vacuum_level_from_the_clean_face's_in_r²SCAN_eV": 0.22}, "lines": [{"line": "F 1s", "atom": "F1", "which_is": "F, bonded to Si of the surface", "atoms_like_it_with_itself": 2, "bond_lengths_ang": {"surface Si": [1.6]}, "height_over_the_clean_face's_outermost_heavy_atom_ang": 1.3, "binding_energy_eV": {"r²SCAN": 690.72, "HSE06": 690.61, "PBEsol": 690.63}, "shifts": [{"from": "free F2's F bonded to F", "eV": {"r²SCAN": -6.03, "HSE06": -6.12, "PBEsol": -6.22}, "initial-state_part_in_r²SCAN_eV": -3.0, "final-state_part_in_r²SCAN_eV": -3.03}], "in_r²SCAN": {"bader_charge_without_and_with_the_hole_e": [-0.86, -0.05], "species'_gain_of_bader_electrons_with_the_hole": 0.18, "correction_for_the_hole's_images_already_included_eV": 2.5}}, {"line": "Si 2p3/2", "atom": "Si2", "which_is": "surface Si bonded to 2 Si, and to 2 F of the species", "atoms_like_it_with_itself": 1, "bond_lengths_ang": {"Si": [2.34, 2.34], "species F": [1.6, 1.61]}, "height_over_the_clean_face's_outermost_heavy_atom_ang": 0.0, "binding_energy_eV": {"r²SCAN": 106.18, "HSE06": 106.24, "PBEsol": 106.07}, "shifts": [{"from": "the substrate's own line", "eV": {"r²SCAN": 2.33, "HSE06": 2.33, "PBEsol": 2.08}, "initial-state_part_in_r²SCAN_eV": 1.42, "final-state_part_in_r²SCAN_eV": 0.91}], "in_r²SCAN": {"bader_charge_without_and_with_the_hole_e": [1.44, 0.88], "correction_for_the_hole's_images_already_included_eV": 2.3}}, {"line": "Si 2p3/2", "atom": "Si3", "which_is": "surface Si bonded to 2 H and 2 Si", "atoms_like_it_with_itself": 1, "bond_lengths_ang": {"H": [1.48, 1.49], "Si": [2.35, 2.35]}, "height_over_the_clean_face's_outermost_heavy_atom_ang": 0.1, "binding_energy_eV": {"r²SCAN": 104.21, "HSE06": 104.24, "PBEsol": 104.25}, "shifts": [{"from": "the substrate's own line", "eV": {"r²SCAN": 0.36, "HSE06": 0.33, "PBEsol": 0.26}, "initial-state_part_in_r²SCAN_eV": -0.19, "final-state_part_in_r²SCAN_eV": 0.55}], "in_r²SCAN": {"bader_charge_without_and_with_the_hole_e": [1.3, 0.03], "correction_for_the_hole's_images_already_included_eV": 2.32}}], "agreement_of_the_functionals": {"shifts_whose_sign_they_agree_on": 3, "shifts_whose_sign_they_disagree_on": 0, "their_mean_span": "0.18 eV, or 6% of the shifts' mean size"}, "clean_face's_top_atoms'_binding_energies_in_r²SCAN_eV": ["Si bonded to H and 3 Si, 0.0 Å deep: 104.12", "Si bonded to 4 Si, 1.2 Å deep: 103.87"], "structure": {"about": "In Å, with z along the outward normal. The atoms with lines are numbered, and the rest of the species and the slab's nearest atoms follow.", "cell_ang": [[10.872, 0.0, 0.0], [0.0, 10.872, 0.0], [0.0, 0.0, 21.0]], "atoms": ["F1 0.00 0.00 0.00", "Si2 0.70 -0.70 -1.25", "Si3 -2.25 2.25 -1.18", "F 1.73 -1.73 -0.58", "H -1.69 1.69 0.07", "H -3.27 3.27 -0.79", "Si -0.81 -1.97 -2.52", "Si 1.97 0.81 -2.52", "Si -3.42 0.69 -2.50", "Si -0.69 3.42 -2.50", "H 3.52 -3.52 0.11", "Si 3.86 -3.86 -1.30"]}, "run_times": ["the ground state of a slab in VASP, in PBEsol and then r²SCAN, with its answer to a field (82 atoms): 410 s on 16 vCPUs (AMD EPYC).", "the ground state of a slab in VASP, in PBEsol and then r²SCAN and then HSE06 (82 atoms): 556 s on 16 vCPUs (AMD EPYC).", "a core hole of a slab in VASP, in PBEsol and then r²SCAN, 3 runs (82 atoms): 152 to 207 s each on 16 vCPUs (AMD EPYC, Intel Xeon).", "a core hole of a slab in VASP, in PBEsol and then r²SCAN and then HSE06, 3 runs (82 atoms): 294 to 343 s each on 16 vCPUs (AMD EPYC)."]}